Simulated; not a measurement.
{"formula": "YAg2GaS4", "space_group": "P1", "property": "relaxed structure and formation energy", "method": {"name": "r²SCAN", "program": "dft", "known_error": "On compounds other than oxides and halides in our tests, it missed measured formation enthalpies by 0.06 eV per atom and volumes by 1.6% on average. Its competing phases and elements may have used any of our builds. Put on one zero, their energies agreed within 0.13 meV per atom in nine of ten, but about one magnetic run in fifty ended in another state."}, "notes": ["The hull is built from a list of measured and predicted phases of these elements, in the same method. Most of those were relaxed by a learned potential and then loosely by DFT, which in a few left the potential's cell as it was.", "In our tests the cohesive energies of 22 transition metals missed by 0.4 eV per atom on average, and a compound carries its elements' errors in proportion.", "A label such as Ag1 counts that element's sites, in the structure's order.", "Our list of phases has no other structure of this formula, so none was compared.", "r²SCAN puts Cu's and Ag's filled d levels too high, so such a compound's gap is typically 0.6 to 1.1 eV too narrow, and can close."], "values": {"formation_energy_eV_per_atom": -1.008, "energy_above_hull_meV_per_atom": 92, "cohesive_energy_eV_per_atom": 4.07, "band_gap_eV": 1.15, "gap_is_direct": true, "least_direct_gap_eV": 1.15, "density_g_per_cm3": 4.64, "volume_Å3_per_atom": 22.47, "magnetic_order": "none", "dimensions_of_bonding": 3, "is_polar": true, "nearest_neighbours_Å": {"Ga–S": 2.26, "Ag–S": 2.45, "Y–S": 2.6}, "neighbours": {"Ag1": "3 S (2 at 2.49 and 1 at 2.54 Å) and 1 Ag at 2.94 Å [AgS₃ trigonal plane]", "Ag2": "4 S at 2.49 to 2.69 Å, 1 Y at 3.34 Å and 1 Ga at 3.34 Å [AgS₄, with angles of 96 to 127°]", "Ag3": "3 S (1 at 2.45 and 2 at 2.49 Å), 2 Ag at 2.94 and 3.16 Å, 1 Y at 3.44 Å and 1 Ga at 3.46 Å", "Ag4": "4 S (2 at 2.56, 1 at 2.64 and 1 at 2.66 Å), 1 Ag at 3.16 Å and 1 Y at 3.42 Å [AgS₄, with angles of 95 to 142°]", "Y1": "6 S at 2.60 to 2.89 Å and 1 Ag at 3.42 Å [YS₆ octahedron, uneven bonds, angles 78 to 102°]", "Y2": "6 S at 2.63 to 2.99 Å and 2 Ag at 3.34 and 3.44 Å [YS₆ octahedron, uneven bonds, angles 82 to 99°]", "Ga1": "4 S at 2.28 to 2.40 Å [GaS₄ tetrahedron, angles 99 to 129°]", "Ga2": "4 S at 2.26 to 2.37 Å [GaS₄ tetrahedron, angles 98 to 126°]", "S1 and S7": "1 Ga at 2.26 to 2.28 Å, 2 Ag at 2.45 to 2.56 Å and 1 Y at 2.69 to 2.75 Å", "S2": "1 Ga at 2.32 Å, 2 Ag at 2.57 and 2.66 Å and 2 Y at 2.80 and 2.99 Å", "S3 and S5": "2 Ga at 2.33 to 2.40 Å, 1 Ag at 2.54 to 2.69 Å and 1 Y at 2.89 to 2.99 Å", "S4": "2 Ag at 2.49 Å and 2 Y at 2.60 and 2.63 Å", "S6": "3 Ag (1 at 2.49, 1 at 2.59 and 1 at 2.64 Å) and 2 Y at 2.65 and 2.72 Å", "S8": "1 Ga at 2.29 Å, 1 Ag at 2.56 Å and 2 Y at 2.75 and 2.76 Å"}, "shortest_distances_of_other_pairs_Å": {"Y–Ga": 3.46, "Ga–Ga": 3.74, "Y–Y": 3.83}, "lowest_mixture_of_other_formulas": [{"formula": "AgGaS2", "space_group": "I-42d", "share_of_atoms": 0.5, "formation_energy_eV_per_atom": -0.634, "structure_is_from": "the Materials Project"}, {"formula": "YAgS2", "space_group": "Pnma", "share_of_atoms": 0.5, "formation_energy_eV_per_atom": -1.566, "structure_is_by_analogy": true}], "energy_above_that_mixture_meV_per_atom": 92}, "structure": {"cell": {"a": 7.535, "b": 7.786, "c": 7.801, "alpha": 103.25, "beta": 109.99, "gamma": 112.96}, "sites": [["Ag", "1a", 0, 0, 0], ["Ag", "1a", 0.2212, 0.9388, 0.4368], ["Ag", "1a", 0.4782, 0.1818, 0.1636], ["Ag", "1a", 0.7244, 0.4127, 0.9578], ["Y", "1a", 0.3793, 0.5927, 0.9736], ["Y", "1a", 0.8565, 0.0787, 0.4417], ["Ga", "1a", 0.4332, 0.5495, 0.5205], ["Ga", "1a", 0.9695, 0.5799, 0.5732], ["S", "1a", 0.2873, 0.372, 0.1832], ["S", "1a", 0.3479, 0.3088, 0.6533], ["S", "1a", 0.3521, 0.7784, 0.6914], ["S", "1a", 0.4241, 0.8868, 0.2559], ["S", "1a", 0.812, 0.7776, 0.6268], ["S", "1a", 0.8255, 0.7899, 0.1558], ["S", "1a", 0.8793, 0.3556, 0.2738], ["S", "1a", 0.929, 0.3911, 0.7578]], "relaxed_in": "r²SCAN", "before_relaxation": {"source": "a calculated one from the Alexandria database", "space_group": "P1", "cell": {"a": 7.571, "b": 7.855, "c": 7.863, "alpha": 103.17, "beta": 110.42, "gamma": 112.68}, "sites": [["Ag", "1a", 0, 0, 0], ["Ag", "1a", 0.2347, 0.9479, 0.445], ["Ag", "1a", 0.4845, 0.1859, 0.1755], ["Ag", "1a", 0.7373, 0.4243, 0.961], ["Y", "1a", 0.3872, 0.5956, 0.9771], ["Y", "1a", 0.8627, 0.0837, 0.4421], ["Ga", "1a", 0.4371, 0.5515, 0.5208], ["Ga", "1a", 0.9746, 0.5828, 0.5752], ["S", "1a", 0.2871, 0.3721, 0.1816], ["S", "1a", 0.3548, 0.3137, 0.6571], ["S", "1a", 0.3576, 0.7799, 0.6938], ["S", "1a", 0.4301, 0.8873, 0.2586], ["S", "1a", 0.8167, 0.7815, 0.6277], ["S", "1a", 0.8345, 0.7951, 0.1616], ["S", "1a", 0.8825, 0.3578, 0.2745], ["S", "1a", 0.9366, 0.3936, 0.7598]]}}, "notes_on_the_results": {"notes": ["DFT reaches this structure both by itself and after a learned potential has taken the relaxation's first steps. No distortion of lower symmetry was looked for, except any that an order of spins or orbitals brings, so the crystal may be unstable against one.", "Through its 3 S, Ag1 shares corners with 3 Ag (Ag–S–Ag 73 to 106°), 4 Y and 3 Ga. Through their 4 S, Ag2 and Ag4 each share an edge with 1 Y, and corners with 4 Ag (Ag–S–Ag 77 to 106°), 5 Y and 3 Ga. Through its 3 S, Ag3 shares an edge with 1 Y, and corners with 3 Ag (Ag–S–Ag 73 to 96°), 2 Y and 2 Ga. Through its 6 S, Y1 shares edges with 1 Ag, 2 Y and 2 Ga, and corners with 9 Ag and 1 Ga. Through its 6 S, Y2 shares edges with 2 Ag, 2 Y and 1 Ga, and corners with 7 Ag and 3 Ga. Through its 4 S, Ga1 shares an edge with 1 Y, and corners with 6 Ag, 3 Y and 2 Ga (Ga–S–Ga 104 to 108°). Through its 4 S, Ga2 shares edges with 2 Y, and corners with 5 Ag, 1 Y and 2 Ga (Ga–S–Ga 104 to 108°).", "The formation energy is relative to fcc Ag, hcp Y (ferromagnetic in r²SCAN, unlike the real metal; the moments lower that metal by about 40 meV per Y atom), α-Ga and orthorhombic S₈.", "No moments survive from a start with parallel spins.", "The band gap is direct, at Γ."]}, "run_times": {"relaxation_and_ground_state": ["The learned potential PET-MAD, first guess at the structure, which DFT may not use (16 atoms): 13 s on 4 vCPUs (AMD EPYC).", "r²SCAN single point, 3 runs (16 atoms): from 12 s (3×3×3 k-mesh, spin-polarised) to 22 s (5×5×5 k-mesh) on 16 vCPUs (AMD EPYC), summing to 47 s.", "r²SCAN relaxation, 2 runs (16 atoms, 3×3×3 k-mesh): 15 s (5 steps) and 19 s (9 steps) on 16 vCPUs (AMD EPYC).", "r²SCAN single point with band energies (16 atoms, 3×3×3 k-mesh, bands at 124 k-points): 28 s on 16 vCPUs (AMD EPYC).", "r²SCAN single point with band energies (16 atoms, 3×3×3 k-mesh, bands at 7 k-points): 19 s on 4 vCPUs (AMD EPYC).", "Together these used 31 vCPU-minutes."]}}